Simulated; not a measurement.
{"formula": "Tl8TeCl6", "space_group": "R-3", "property": "relaxed structure and formation energy", "method": {"name": "r²SCAN+rVV10", "program": "our DFT code"}, "notes": ["A learned potential took the relaxation's first steps, and DFT finished it. No distortion of lower symmetry was looked for, except any that an order of spins or orbitals brings, so the crystal may be unstable against one.", "The values with spin–orbit coupling rest on a further run, with no atom moved. All the others leave it out. In our tests on six compounds, our DFT code and VASP differed by 0.01 eV per atom on average in the coupling's effect on the formation energy.", "The hull is built from a list of measured and predicted phases of these elements, in the same method. Most of those were relaxed by a learned potential and then loosely by DFT, which in a few left the potential's cell as it was.", "Without spin–orbit coupling, which lowers free atoms of Tl, Pb, Bi and Po, the cohesive energy is too high.", "A label such as Tl1 counts that element's sites, in the structure's order.", "The formation energy is relative to hcp Tl, trigonal Te and Cl₂ molecules.", "Our list of phases has no other structure of this formula, so none was compared.", "Without spin–orbit coupling, the gap in r²SCAN+rVV10 of a halide of Tl or Pb is typically about 10% too narrow.", "With spin–orbit coupling a gap in r²SCAN+rVV10 is usually too narrow, so it needn't be nearer the real one than the gap without."], "values": {"formation_energy_eV_per_atom": -0.952, "energy_above_hull_meV_per_atom": 88, "cohesive_energy_eV_per_atom": 2.9, "band_gap_eV": 1.7, "gap_is_direct": false, "least_direct_gap_eV": 1.74, "density_g_per_cm3": 6.71, "volume_Å3_per_atom": 32.58, "magnetic_order": "none", "formation_energy_with_spin_orbit_eV_per_atom": -0.871, "band_gap_with_spin_orbit_eV": 1.42, "least_direct_gap_with_spin_orbit_eV": 1.48, "dimensions_of_bonding": 3, "is_polar": false, "nearest_neighbours_Å": {"Tl–Cl": 3.04, "Tl–Te": 3.25}, "neighbours": {"Tl1": "3 Cl at 3.05 Å, 1 Te at 3.25 Å and 4 Tl (1 at 3.30 and 3 at 3.49 Å)", "Tl2": "5 Cl at 3.04 to 3.52 Å, 1 Te at 3.44 Å and 1 Tl at 3.49 Å [TlCl₅Te octahedron, uneven bonds, angles 76 to 103°]", "Te": "8 Tl (2 at 3.25 and 6 at 3.44 Å)", "Cl": "6 Tl at 3.04 to 3.52 Å"}, "lowest_mixture_of_other_formulas": [{"formula": "TlCl", "space_group": "Pm-3m", "share_of_atoms": 0.8, "formation_energy_eV_per_atom": -1.214, "structure_is_from": "the Materials Project"}, {"formula": "Tl2Te", "space_group": "C2/c", "share_of_atoms": 0.2, "formation_energy_eV_per_atom": -0.342, "structure_is_from": "the Materials Project"}], "energy_above_that_mixture_meV_per_atom": 88}, "structure": {"cell": {"a": 13.149, "c": 9.79}, "sites": [["Tl", "6c", 0, 0, 0.3315], ["Tl", "18f", 0.0541, 0.255, 0.161], ["Te", "3a", 0, 0, 0], ["Cl", "18f", 0.0611, 0.2563, 0.6738]], "relaxed_in": "r²SCAN+rVV10", "before_relaxation": {"source": "a calculated one from the Alexandria database", "space_group": "R-3", "cell": {"a": 13.293, "c": 10.542}, "sites": [["Tl", "6c", 0, 0, 0.3254], ["Tl", "18f", 0.0547, 0.2567, 0.1469], ["Te", "3a", 0, 0, 0], ["Cl", "18f", 0.0564, 0.2535, 0.6724]]}}, "notes_on_the_results": {"notes": ["Through its 1 Te and 3 Cl, Tl1 shares faces with 3 Tl, and corners with 13 Tl (Tl–Cl/Te–Tl 108 to 180°). Through its 1 Te and 5 Cl, Tl2 shares a face with 1 Tl, edges with 10 Tl, and corners with 9 Tl (Tl–Cl/Te–Tl 108 to 180°).", "No moments survive from a start with parallel spins.", "The band gap is indirect, from Γ to a point near k = (0.38, 0.09, 0.02). At their nearest, the two edges' k-points lie 0.24 Å⁻¹ apart. The least direct gap lies at a point near k = (0.13, 0.13, 0). Here k is in the reciprocal axes of the conventional cell."], "on_the_method": {"known_error": "On compounds with a large volume per atom in our tests, it missed measured formation enthalpies by 0.06 eV per atom and volumes by 1.7% on average. Its competing phases and elements may have used any of our builds. Put on one zero, their energies agreed within 0.13 meV per atom in nine of ten, but about one magnetic run in fifty ended in another state."}}, "run_times": {"relaxation_and_ground_state": ["The learned potential PET-MAD, first guess at the structure, which DFT may not use (15 atoms): 11 s on 4 vCPUs (AMD EPYC).", "Our DFT code, r²SCAN+rVV10 single point, 2 runs (15 atoms, 3×3×3 k-mesh): 9 s and 19 s (spin-polarised) on 4 vCPUs (Intel Xeon).", "Our DFT code, r²SCAN+rVV10 relaxation, 2 runs (15 atoms): 6 s (3×3×3 k-mesh, 7 steps) and 6 s (100 k-points, 5 steps) on 16 vCPUs (AMD EPYC).", "Our DFT code, r²SCAN+rVV10 single point with band energies, 3 runs (15 atoms, 3×3×3 k-mesh): from 15 s (bands at 47 k-points) to 26 s (bands at 51 k-points) on 16 vCPUs (Intel Xeon), summing to 58 s.", "Our DFT code, r²SCAN+rVV10+SOC single point with band energies, 2 runs (15 atoms, 3×3×3 k-mesh): 16 s (with a search for the band edges over many further k-points) and 21 s (bands at 8 k-points) on 16 vCPUs (Intel Xeon).", "Together these used 31 vCPU-minutes."]}}